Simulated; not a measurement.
{"formula": "Na2PdC2", "space_group": "P-3m1", "property": "band gap's change with temperature", "method": {"name": "the non-adiabatic theory of Allen, Heine and Cardona, with r²SCAN's electrons and harmonic phonons from displaced atoms in a supercell, and a learned potential's thermal expansion", "program": "VASP 6.6.1, with our DFT code for the Born charges, the electronic permittivity and the expansion's effect on the gap; UPET 0.3.1 for the learned potentials; phonopy 4.13.0 to test the phonons; and our own scripts for the force constants, the longest polar waves, Fröhlich's estimate and the expansion", "known_error": "In our tests on tetrahedral group IV, III–V and II–VI semiconductors, 12 slopes near 300 K were typically 12% off measurement, mostly too gentle, and 15 zero-point shifts 40% off (most against the values in Miglio et al., arXiv:2011.12765), mostly too large in size, but other crystals may err far more: in LiH the method missed nearly all of the gap's measured fall from 0 to 300 K."}, "notes": ["Each shift, and each change of the cell, is from the static crystal, whose atoms are at rest. A band edge's shift is positive upward in energy. The edges' wave vectors are the ground state's, and a real or warm crystal may order its valleys otherwise. Excitons, spin–orbit coupling and the phonons' anharmonicity are left out.", "The thermal expansion is by the quasi-harmonic approximation to first order, in the learned potential PET-OMAD, on a structure that the potential relaxed and DFT didn't. Its strains are put on the cell that is given, and DFT gives their effect on the gap.", "Such potentials' expansions are typically 10 to 20% off measurement, and sometimes far more, and they often err on which axis expands more.", "The phonons were calculated in one supercell, of 135 atoms and with one wave vector for its electrons, and interpolated to a mesh of 20×20×16, with a correction for longer polar waves.", "A broadening of the levels by 20 meV leaves the polar phonons' part of the slope unsure by about 20%, and usually too steep.", "Fröhlich's binding, αħω, is what the field of the polar phonons alone would give a carrier at its band edge, and is only for comparison. Its mass is the square of the mean of √m over directions and over the edge's bands, a polar phonon's energy from the edge.", "The gap at 300 K is the ground state's gap plus the shift, so it has that gap's error.", "The remaining notes are on the crystal's structure and ground state.", "In an intermetallic compound, boride, carbide or silicide of a transition metal, the gap in r²SCAN can be too wide as well as too narrow."], "caution": "Some of these results are doubtful; see the notes after them.", "values": {"slope_at_300_K_meV_per_K": -0.34, "zero_point_shift_meV": -86, "shift_at_300_K_meV": -155, "change_from_0_to_300_K_meV": -69, "band_gap_at_300_K_in_r²SCAN_eV": 0.86, "by_vibrations_at_a_fixed_lattice": {"slope_at_300_K_meV_per_K": -0.28, "zero_point_shift_meV": -88, "shift_at_300_K_meV": -144}, "by_thermal_expansion": {"slope_at_300_K_meV_per_K": -0.06, "zero_point_shift_meV": 2, "shift_at_300_K_meV": -11}, "valence_edge_at_a_fixed_lattice": {"at": "A", "slope_at_300_K_meV_per_K": 0.27, "zero_point_shift_meV": 70, "shift_at_300_K_meV": 126}, "conduction_edge_at_a_fixed_lattice": {"at": "L", "slope_at_300_K_meV_per_K": 0.0, "zero_point_shift_meV": -19, "shift_at_300_K_meV": -18}, "frohlich_coupling": {"hole": 1.7, "electron": 0.75}, "frohlich_binding_meV": {"hole": 46, "electron": 18}, "frohlich_mass_m_e": {"hole": 1.5, "electron": 0.26}, "mean_electronic_permittivity": 6.5, "mean_static_permittivity": 10.6, "mean_polar_phonon_meV": 23, "mean_phonon_meV": 42, "rms_displacement_along_one_axis_pm": {"C": {"0 K": 6.6, "300 K": 12.6}, "Na": {"0 K": 7.5, "300 K": 16.2}, "Pd": {"0 K": 4.5, "300 K": 13.1}}, "volume_change_in_a_learned_potential_percent": {"0 K": 1.03, "300 K": 2.12}, "axes_change_at_300_K_in_a_learned_potential_percent": {"a": 1.09, "c": -0.08}}, "measured": ["Measured: smallest direct gap 2.09 eV (powder, diffuse reflectance)."], "structure": {"cell": {"a": 4.44, "c": 5.245}, "sites": [["Na", "2d", "1/3", "2/3", 0.2812], ["Pd", "1a", 0, 0, 0], ["C", "2c", 0, 0, 0.3799]], "relaxed_in": "r²SCAN", "starting_structure": "a calculated one from the Materials Project"}, "ground_state": {"method": "r²SCAN", "program": "our DFT code", "energy_above_hull_meV_per_atom": 23, "band_gap_eV": 1.02, "magnetic_order": "none"}, "notes_on_the_results": {"notes": ["A second learned potential, PET-MAD, gives its own expansion, likewise of a structure that it relaxed, which moves the gap by +3 meV at 0 K and −12 meV at 300 K, with a slope of −0.066 meV/K.", "Halving that mesh moves the shifts at 0 and 300 K by 19 and 8 meV, and the slope by 0.06 meV/K.", "In a first supercell, of 90 atoms, a phonon branch came out imaginary or nearly so between the calculated wave vectors, so the run was repeated in one of 135 atoms, whose result this is.", "In the first supercell the gap's shifts at a fixed lattice, at 0 and 300 K, were −88 and −148 meV, with a slope of −0.294 meV/K, and may be far off.", "In VASP's runs for the vibrations, the gap between the wave vectors of the ground state's edges is 0.99 eV before any shift."]}, "run_times": {"this_property": ["Our DFT code, r²SCAN single point, 8 runs (5 atoms): from 6 s (288 k-points) to 7 s (525 k-points) on 4 vCPUs (Intel Xeon), summing to 55 s.", "Our DFT code, r²SCAN DFPT permittivity and Born charges with their ground state (5 atoms, 288 k-points, 972-point k-mesh for the density and further k-points of its own for the field's response): 2.1 min on 4 vCPUs (Intel Xeon).", "The learned potential PET-OMAD, relaxation, and quasi-harmonic phonons in supercells (5-atom unit cell): 24 s on 4 vCPUs (Intel Xeon).", "Our DFT code, r²SCAN single point with band energies, 10 runs (5 atoms, 5×5×5 k-mesh): from 3 s (bands at 20 k-points) to 7 s (bands at 56 k-points) on 4 vCPUs, summing to 59 s.", "The learned potential PET-MAD, relaxation, and quasi-harmonic phonons in supercells (5-atom unit cell): 33 s on 4 vCPUs (Intel Xeon)."]}}